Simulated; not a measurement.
{"property": "capture of carriers at a defect's level", "host": "α-Al₂O₃", "formula": "Al2O3", "space_group": "R-3c", "defect": "Cl on a site of O next to N on a site of O", "symbol": "Cl_O–N_O", "level": "(+2/+1)", "series": ["Capture at the levels of Cl_O–N_O in α-Al₂O₃", "Capture at the (+2/+1) level of Cl_O in α-Al₂O₃, alone and with a neighbouring defect", "Capture at the (+2/+1) level of N_O in α-Al₂O₃, alone and with a neighbouring defect"], "method": "Every value is calculated by DFT, and not measured, in our plane-wave PAW DFT code. Each is under its method's name: the screened hybrid HSE06; DD-r²SCAN, which is r²SCAN with a share of 1/ε∞ = 0.322 of unscreened exact exchange; the middle-range hybrid HISS; or plain r²SCAN, whose gap is too narrow. The cell has 190 sites, on r²SCAN's lattice, with one mean-value k-point and smooth cutoffs centred on 510 eV (HSE06 and HISS) and 540 eV (DD-r²SCAN and r²SCAN). Each charge's start came from a search of many sites, shapes and spins in r²SCAN and HSE06, on an earlier build. HSE06 relaxed those starts. To find two states that a downhill path joins, one charge's structure is then given the other charge and relaxed. Each method relaxed both states at those spins, and followed each along the line through the minima, with closed shells kept unpolarised. Lower electronic states were searched for at both minima's structures, and not at the other points. The points take a looser SCF tolerance than the default, which moved a test's energy by under 0.2 meV. Where the carrier leaves its orbital on the defect, the difference of the two curves is extended as a straight line. Levels have Kumagai and Oba's correction (Phys. Rev. B 89, 195205), and count from that method's own band edges. The ions beyond the cell are added, as a second vibration that a point charge displaces, to the relaxation energies, Huang–Rhys factors, light, barriers and cross-sections. Cross-sections follow Alkauskas, Yan and Van de Walle (Phys. Rev. B 90, 075202), on each method's anharmonic curves. All take HSE06's electron–phonon coupling with the bands within 26 meV of the edge, uncorrected for the cell's charge, and a point charge's Sommerfeld factor at HSE06's harmonic mean mass. That analysis is by our own code. There is no spin–orbit coupling, dispersion term, vibrational entropy or narrowing of the gap by vibrations.", "lab_check": {"result": "This kind missed most of the marks that were set before it was compared with measurements. Only its levels passed. The figures are HSE06's, mostly for Si, Ge and GaN, and no gate oxide or silicon nitride was checked.", "levels": "Passed in HSE06 and DD-r²SCAN, and missed in the other two. 55 of 57 were found, and missed by 0.13 eV on average (10% of the gap), and by up to 0.67. DD-r²SCAN's missed by 0.13, HISS's by 0.18 and r²SCAN's by 0.28. Differences within a host missed by 0.14 eV, which is 90% of their mean size, though those over 0.2 eV had the right sign in 93% of pairs. The only three in oxides (Ga₂O₃ and ZnO) were all about 0.4 eV too shallow (34 to 71% of their depth). HSE06's gaps of GaN and AlN are 8% too narrow, and the other hybrids' 5 to 16% too wide. Oxides' gaps may be further off.", "relaxation_energies": "Missed. 20 were too large by 0.17 eV on average (53% of the measured mean), as an offset and not a factor, and the other hybrids' were larger still. In GaN about 0.07 eV of that comes from how the measured ones are defined. Changes within a host were good to 28%, and those over 0.1 eV had the right sign in 96% of pairs. Ten phonon energies were 37% too low, largely as they leave out the ions beyond the cell.", "light": "Missed. All 16 energies were too low, by 0.45 eV on average (17%; DD-r²SCAN's missed by 12% and HISS's by 11%) and by up to 1.3 in ZnO, though changes over 0.2 eV within a host all had the right sign. Ten widths in GaN were within 11% on average, but their order was unreliable.", "cross_sections": "Missed badly. 30 of 44 got a value. The 16 that release under three times their relaxation energy were off by a median factor of 10, and by up to 10⁵. The other 14 were off by a median factor of about 6,000, and by up to 10¹⁰ or more, nearly all too low, as were all 7 at attractive centres.", "barriers": "Missed. The cross-sections' own had a value for only 11, which missed by 0.02 eV on average, or as much as their size. Of the 16 classical barriers on the curves, 8 were under 0.1 eV, and the rest were 0.12 to 2.3 eV. So a high barrier or a small cross-section here doesn't show that the real capture is slow."}, "known_error": "A random sample, of 69 levels of 25 defects, was repeated in HSE06 in a cell about twice as large, at one k-point. In gaps over 2 eV the levels moved by 0.3% of the gap on average, the relaxation energies by 1.5% of their mean and the barriers by 5% of theirs. In narrower gaps those were 1.3%, 7% and 27%, the last mostly in a few cases. Cross-sections typically moved under twofold, but at worst by over 10⁵ (in Ge). By the later, fuller set of those repeats, about one in nine distances between the minima, and one in seven Huang–Rhys factors, moved by 10% or more. Searching 26 crossings in all coordinates changed their barriers by about 20% of their mean, and lowered 5 by over 0.1 eV. In a small cell, VASP's HSE06 repeated 172 sums of the two relaxation energies to 0.3% of their mean in the wider gaps, and to 0.5% in the narrower. In one more it ended in another electronic state, and was 55% higher. A barrier that rests on an extended curve is rough. Searching 61 defects again, with three times the random moves, found a lower state at 7 of their 183 stable charges (4%).", "definitions": "Q is the mass-weighted distance along the straight line from the higher charge's minimum (x = 0) to the lower's (x = 1). A charge's relaxation energy is its energy at the other's structure above its own minimum. Its phonon energy is from the cell's curvature along Q about that minimum, and its Huang–Rhys factor counts the phonons in its relaxation. A barrier on the curves is the least classical energy at which the two states meet, with the carrier at its band's edge. Tunnelling or a crossing off the line can make a real activation energy far lower, and a repulsive centre's field adds to it. Marcus's is (released − λ)²/4λ, for the mean relaxation energy λ, where the two are within twofold. A capture is inverted if it releases more than the final charge's relaxation energy. Light's energies are vertical ones, between the level and that band's edge. They're given where they lie in the gap and both charges keep the carrier on the defect, and don't show that it glows. A width is at half height, for a Gaussian. It takes one vibration along the line for all those in the cell, and so is narrower than they would give wherever soft and stiff ones both take part. A cross-section is for direct capture by many phonons alone, into one final structure, and is the coefficient over √(3kT/m), with the density-of-states mass. It leaves out capture through excited or hydrogen-like states, other vibrations, Auger capture and light, so a real one can be far larger. The carrier is taken to be in its band, though many oxides trap holes by themselves. A host's atom between the sites, with an empty site beside it, has sometimes just swung aside by about 1 Å, with its bonds whole. A small v is a vacancy.", "notes_with_values_in_HSE06_unless_they_name_another_method": ["Some of these results are doubtful; see the notes after them."], "band_gap_eV": {"HSE06": 8.11, "DD-r²SCAN": 10.15, "HISS": 9.45, "r²SCAN": 7.15}, "level_above_valence_band_eV": {"HSE06": 1.12, "DD-r²SCAN": 1.89, "HISS": 1.58, "r²SCAN": 0.18}, "distance_between_the_minima_u½Å": {"HSE06": 4.06, "DD-r²SCAN": 4.13, "HISS": 4.15, "r²SCAN": 3.96}, "longest_move_of_an_atom_Å": {"HSE06": 0.58, "DD-r²SCAN": 0.58, "HISS": 0.59, "r²SCAN": 0.56}, "part_of_each_relaxation_energy_from_ions_beyond_the_cell_eV": 0.39, "states": [{"charge": 2, "net_spin_μB": 0, "structure_in_HSE06": "One N lies on a 4-fold site of O, with 1 Cl at 1.76 Å, 4 Al at 1.98 to 2.24 Å and 1 O at 2.58 Å. One Cl lies 0.76 Å from a 4-fold site of O, with 1 N at 1.76 Å, 3 Al at 2.14 to 2.30 Å and 4 O at 2.50 to 2.70 Å. Those two atoms are 1.76 Å apart.", "relaxation_energy_eV": {"HSE06": 1.94, "DD-r²SCAN": 2.2, "HISS": 2.28, "r²SCAN": 1.29}, "phonon_energy_meV": {"HSE06": 56, "DD-r²SCAN": 56, "HISS": 59, "r²SCAN": 49}, "Huang_Rhys_factor": {"HSE06": 31.0, "DD-r²SCAN": 36.0, "HISS": 35.0, "r²SCAN": 22.0}}, {"charge": 1, "net_spin_μB": 1, "structure_in_HSE06": "One N lies on a 4-fold site of O, with 4 Al at 1.91 to 2.03 Å. One Cl lies on a 4-fold site of O, with 4 Al at 2.14 to 2.32 Å, 1 N at 2.61 Å and 7 O at 2.68 to 2.77 Å. Those two atoms are 2.61 Å apart. Only an atom's twelve nearest neighbours are counted, and others may be as near as the last.", "relaxation_energy_eV": {"HSE06": 3.47, "DD-r²SCAN": 3.78, "HISS": 3.86, "r²SCAN": 3.3}, "phonon_energy_meV": {"HSE06": 38, "DD-r²SCAN": 39, "HISS": 39, "r²SCAN": 38}, "Huang_Rhys_factor": {"HSE06": 85.0, "DD-r²SCAN": 90.0, "HISS": 92.0, "r²SCAN": 80.0}}], "electron_capture": {"reaction": "Cl_O–N_O(+2) + e⁻ → Cl_O–N_O(+1)", "centre": "attractive", "energy_released_eV": {"HSE06": 6.99, "DD-r²SCAN": 8.26, "HISS": 7.86, "r²SCAN": 6.97}, "barrier_rests_on_an_extended_curve_in": "DD-r²SCAN and HISS", "barrier_on_the_curves_eV": {"DD-r²SCAN": "over 2.5", "HISS": "over 2.5"}, "Marcus's_barrier_eV": {"HSE06": 1.7, "DD-r²SCAN": 2.32, "HISS": 1.87}, "emitted_light_eV": {"HSE06": 3.52, "DD-r²SCAN": 4.48, "HISS": 4.0, "r²SCAN": 3.67}, "its_width_at_0_K_eV": {"HSE06": 0.93, "DD-r²SCAN": 0.97, "HISS": 0.97, "r²SCAN": 0.95}, "doubts_on_the_cross_section": "An attractive centre often captures much faster through its hydrogen-like states.", "direct_multiphonon_cross_section_at_300_K_cm²": {"HSE06": "under 1e-24", "DD-r²SCAN": "under 1e-24", "HISS": "under 1e-24", "r²SCAN": "under 1e-24"}, "in_HSE06": {"coupling_eV_per_u½Å": 0.014, "coupling_taken_at": "Cl_O–N_O(+1)", "Sommerfeld_factor_at_300_K": 20.0}}, "hole_capture": {"reaction": "Cl_O–N_O(+1) + h⁺ → Cl_O–N_O(+2)", "centre": "repulsive", "energy_released_eV": {"HSE06": 1.12, "DD-r²SCAN": 1.89, "HISS": 1.58, "r²SCAN": 0.18}, "barrier_on_the_curves_eV": {"DD-r²SCAN": 0.03}, "Marcus's_barrier_eV": {"HSE06": 0.23, "DD-r²SCAN": 0.1, "HISS": 0.18}, "absorbed_light_that_frees_the_carrier_eV": {"HSE06": 4.6, "DD-r²SCAN": 5.67, "HISS": 5.44, "r²SCAN": 3.48}, "direct_multiphonon_cross_section_at_300_K_cm²": {"HSE06": 6.5e-20, "DD-r²SCAN": 1.9e-17, "HISS": 8.1e-19, "r²SCAN": "under 1e-24"}, "its_range_among_the_hybrids_in_decades": 2.5, "in_HSE06": {"coupling_eV_per_u½Å": 0.023, "coupling_taken_at": "Cl_O–N_O(+2)", "Sommerfeld_factor_at_300_K": 0.0013, "coefficient_at_300_K_cm³_per_s": 5.2e-13, "cross_section_cm²": {"150 K": 8.1e-22, "450 K": 6.5e-19}, "its_activation_energy_near_300_K_eV": 0.16}}, "agreement_between_methods": {"the_level_lies": {"in the gap's lower half": "HSE06, DD-r²SCAN, HISS and r²SCAN"}, "the_lower_barrier_on_the_curves_is": {"the hole's": "HSE06, DD-r²SCAN, HISS and r²SCAN"}, "the_electron's_capture_is": {"inverted": "HSE06, DD-r²SCAN, HISS and r²SCAN"}, "the_hole's_capture_is": {"not inverted": "HSE06, DD-r²SCAN, HISS and r²SCAN"}, "range_of_λ_among_the_hybrids_as_percent_of_its_mean": 12}, "atoms_in_HSE06": {"orbital_that_takes_the_carrier": "By Löwdin's projections at x = 0.4 and one k-point, which can make like atoms differ, it has 60% on N1 (mostly p) and 22% on Cl1 (mostly p), and 1% on the half of the atoms that is furthest from the defect.", "bonds_and_near_distances_that_change_most_Å_from_+2_to_+1": ["N1–Cl1 1.757 → 2.607", "Al7–Cl1 2.869 → 2.320", "Al5–N1 2.237 → 2.017", "Al3–O1 2.338 → 2.131", "O3–Al8 2.094 → 1.993", "Al4–Cl1 2.235 → 2.145"], "columns": "atom | place at x = 0, in Å from the defect's middle | move to x = 1, in Å | moments at x = 0 and 1, in μB | Bader charges likewise", "nearest_atoms": ["N1 | -0.53 -0.10 0.69 | -0.15 -0.11 0.26 | 0.00 0.70 | -1.40 -1.72", "Cl1 | 0.53 0.10 -0.69 | 0.29 -0.16 -0.47 | 0.00 0.06 | -0.41 -0.90", "Al1 | -2.38 -0.01 0.00 | 0.04 -0.02 0.05 | 0.00 0.03 | 2.58 2.58", "Al2 | 0.14 1.39 1.84 | -0.04 -0.06 -0.03 | 0.00 0.03 | 2.58 2.58", "Al3 | -0.23 -1.88 -0.38 | 0.08 0.14 0.13 | 0.00 0.03 | 2.56 2.56", "Al4 | -0.09 1.55 -2.27 | 0.01 0.00 0.02 | 0.00 0.00 | 2.57 2.57", "Al5 | 0.22 -1.47 2.30 | -0.05 0.04 0.03 | 0.00 0.03 | 2.58 2.58", "Al6 | 2.61 -0.12 0.26 | -0.02 0.01 -0.03 | 0.00 0.00 | 2.58 2.58", "O1 | 1.61 -1.49 1.01 | -0.04 0.01 -0.03 | 0.00 0.01 | -1.70 -1.71", "Al7 | 2.61 -0.04 -2.67 | -0.02 0.01 0.00 | 0.00 0.01 | 2.57 2.58", "O2 | -1.50 -1.52 3.01 | -0.03 -0.03 0.06 | 0.00 0.04 | -1.71 -1.70", "O3 | 1.70 -1.49 -3.32 | 0.04 -0.03 -0.07 | 0.00 0.00 | -1.72 -1.72", "Al8 | 2.48 -2.82 -4.74 | -0.01 0.01 0.01 | 0.00 0.00 | 2.59 2.59"]}, "curves_in_HSE06": {"columns": "x | Q in u½Å | the cell's energy in eV above its own minimum, of Cl_O–N_O(+2) | of Cl_O–N_O(+1). Brackets mark a point that the curve leaves out, as one charge's electrons are changing their state there or before it, and a dash one that wasn't obtained.", "points": ["-0.46 | -1.87 | 2.675 | (8.343)", "-0.37 | -1.51 | 1.458 | 6.787", "-0.27 | -1.09 | 0.629 | 5.455", "-0.20 | -0.81 | 0.308 | 4.735", "0.00 | 0.00 | 0.000 | 3.079", "0.20 | 0.81 | 0.165 | 1.864", "0.40 | 1.62 | 0.498 | 1.005", "0.60 | 2.43 | 0.861 | 0.438", "0.80 | 3.25 | 1.206 | 0.110", "1.00 | 4.06 | 1.541 | 0.000", "1.23 | 4.98 | 1.991 | 0.152", "1.45 | 5.87 | 2.618 | 0.629", "1.65 | 6.69 | (3.498) | 1.437", "1.84 | 7.47 | (4.737) | 2.646"]}, "host_crystal": {"primitive_cell_Å": ["-4.7596 0.0000 0.0000", "2.3798 -4.1219 0.0000", "-2.3798 1.3740 4.3321"], "supercell_matrix": [[-2, -3, -1], [0, 2, -1], [3, 0, -1]], "nearest_image_Å": 12.7, "means_over_directions_in_r²SCAN": {"optical_permittivity": 3.1, "static_permittivity": 10.1, "mean_longitudinal_optical_phonon_meV": 108}, "masses_of_one_band_and_valley_in_HSE06": {"electron": {"density_of_states": 0.38, "harmonic_mean": 0.38}, "hole": {"density_of_states": 2.1, "harmonic_mean": 0.9}}}, "notes_on_the_results": {"notes_with_values_in_HSE06_unless_they_name_another_method": ["At the other charge's structure Cl_O–N_O(+2) has a lower electronic state than the one whose values are given: by 0.21 eV in HSE06 (net spin 2 μB), 0.42 eV in DD-r²SCAN (net spin 2 μB), 0.30 eV in HISS (net spin 2 μB) and 0.29 eV in r²SCAN (net spin 2 μB)."]}, "run_times": ["HSE06 relaxation and search for lower electronic states in our DFT code, 3 runs (190 atoms): 21 to 28 s each on one H100.", "HSE06 in our DFT code: both charges' relaxations, the points of both curves, and the searches for lower electronic states (190 atoms): 218 s on one H100.", "HSE06 relaxation of the perfect supercell, and band edges in the primitive cell, in our DFT code (190 atoms): 22 s on one H200.", "HSE06 electron–phonon couplings with the band edges in our DFT code (190 atoms): 103 s on one H100.", "DD-r²SCAN in our DFT code: both charges' relaxations, the points of both curves, and the searches for lower electronic states (190 atoms): 280 s on one H100.", "DD-r²SCAN relaxation of the perfect supercell, and band edges in the primitive cell, in our DFT code (190 atoms): 14 s on one H200.", "HISS in our DFT code: both charges' relaxations, the points of both curves, and the searches for lower electronic states (190 atoms): 291 s on one H100.", "HISS relaxation of the perfect supercell, and band edges in the primitive cell, in our DFT code (190 atoms): 28 s on one H200.", "r²SCAN in our DFT code: both charges' relaxations, the points of both curves, and the searches for lower electronic states (190 atoms): 633 s on 32 vCPUs (Intel Xeon 6975P-C).", "r²SCAN relaxation of the perfect supercell, and band edges in the primitive cell, in our DFT code (190 atoms): 12 s on 32 vCPUs (AMD EPYC)."]}